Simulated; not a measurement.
{"formula": "NbNi2Te3", "space_group": "P2_1/m", "property": "orbital make-up of the electronic states", "method": {"name": "r²SCAN+rVV10, with Löwdin's projections of the states", "program": "our DFT code", "known_error": "In our tests on 61 crystals, our DFT code and VASP agreed within 0.05 eV on a centre and 1 point on a share nine times in ten, but another choice of orbitals often changes a share by 10 to 60% of itself, and typically moves a centre by 0.1 eV, or by 0.3 for an early metal's d and 0.7 for a metal's p."}, "notes": ["Our DFT code projects the states on free atoms' orbitals, made orthogonal by Löwdin's method, and our own script averages over energy, so counts and shares are approximate.", "A shell's centre is the mean energy of the middle 80% of its filled states, over all its element's atoms, and its marks are the means around their 10% and 90% points. Its count includes its share of the bonds, so a formally empty shell has one too.", "Energies are from the Fermi level, and states are counted down to −12 eV, or −17 for Nb 4d, Te 5s and Te 5p. A shell may have gaps between its marks, so its centre is a mean and needn't be a level. Weight in a distant band can pull a mark far out, and the centre too.", "Densities of states are of both spins, and are converged to about 5%, except beside narrow peaks and in dips. Those at the Fermi level are averaged over about 0.1 eV, so beside a steep edge they take in its tail.", "The rest of the states lies in shells that aren't named, such as most elements' outer s, or in no orbital, as between the atoms. Most metals' empty p shells aren't projected on, so their neighbours' counts and shares take in part of that weight.", "These states are calculated without spin–orbit coupling, which would split Te 5p."], "values": {"filled_shells": {"Ni 3d": {"electrons_per_atom": 8.9, "centre_eV": -1.91, "lower_mark_eV": -3.7, "upper_mark_eV": -0.6}, "Nb 4d": {"electrons_per_atom": 4.4, "centre_eV": -2.69, "lower_mark_eV": -6.8, "upper_mark_eV": -0.5}, "Te 5s": {"electrons_per_atom": 1.8, "centre_eV": -11.61, "lower_mark_eV": -12.5, "upper_mark_eV": -7.0}, "Te 5p": {"electrons_per_atom": 4.2, "centre_eV": -3.39, "lower_mark_eV": -5.4, "upper_mark_eV": -0.9}}, "states_at_the_fermi_level_per_eV_per_atom": 0.42, "mean_states_per_eV_per_atom_in_ranges_from_the_fermi_level": {"−1.5 to 0 eV": 1.15, "−0.3 to 0 eV": 0.77, "0 to 0.3 eV": 0.35, "0 to 1.5 eV": 0.45}, "shares_at_the_fermi_level_percent": {"Ni 3d": 44, "Te 5p": 33, "Nb 4d": 18, "Te 5s": 1, "the rest": 4}, "states_at_the_fermi_level_per_eV_per_atom_of_its_element": {"Ni 3d": 0.56, "Nb 4d": 0.46, "Te 5s": 0.007, "Te 5p": 0.28}}, "structure": {"cell": {"a": 7.544, "b": 3.727, "c": 10.238, "beta": 108.09}, "sites": [["Ni", "2e", 0.0411, 0.25, 0.4327], ["Ni", "2e", 0.5938, 0.25, 0.0901], ["Nb", "2e", 0.2097, 0.25, 0.6999], ["Te", "2e", 0.5796, 0.25, 0.8391], ["Te", "2e", 0.7234, 0.25, 0.4981], ["Te", "2e", 0.949, 0.25, 0.1686]], "relaxed_in": "r²SCAN+rVV10", "starting_structure": "a calculated one, made by putting other elements into a structure from the Materials Project or the Crystallography Open Database and relaxing it with the learned potential PET-OMat"}, "ground_state": {"method": "r²SCAN+rVV10", "program": "our DFT code", "energy_above_hull_meV_per_atom": 0, "magnetic_order": "none"}, "notes_on_the_results": {"notes": ["Within 1.5 eV of the Fermi level the density of states, per eV and atom and averaged over about 0.1 eV, is highest (1.68) at −1.30 eV. Within 1.5 eV of the Fermi level it is lowest (0.13) at +0.60 eV."]}, "run_times": {"this_property": ["Our DFT code, r²SCAN+rVV10 single point with density of states (12 atoms, 200 k-points, 1,134-point k-mesh for the density of states): 56 s on 16 vCPUs (AMD EPYC)."]}}